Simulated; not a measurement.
{"formula": "Ba2MgAs2", "space_group": "Cmc2_1", "property": "point defect", "of": {"defect": "Co on Mg's site"}, "method": {"name": "HSE06 supercell at one k-point, with the atoms held where r²SCAN+rVV10 left them after a search in PBEsol, and corrected for its size", "program": "VASP 6.6.1, with our DFT code for the band gap and the permittivities, and pydefect 0.10.1 for the correction", "known_error": "Twelve levels of V to Ni in five semiconductors, none an oxide or halide, lay 0.2 eV too near the valence band on average and up to 0.75."}, "notes": ["Charges from +3 to −3 were calculated, in a supercell of 50 atoms whose images lie 12.1 Å apart. There, at one mean-value k-point, away from Γ, VASP relaxed 39 defect structures with PBEsol, and then, with r²SCAN+rVV10, the best at each charge that the defect held. A relaxation stops, often at its first step in the second functional, once it is predicted to gain under 4 meV more in the first or 8 meV in the second, and that gain is counted. One that runs out of steps may have up to 50 meV left. The size correction (after Kumagai and Oba) uses a static permittivity of 15.2 to 15.7 by axis.", "VASP then ran HSE06 on four of the defect's structures and on the perfect cell, with the atoms held. Those are the states that were stable in r²SCAN or might become so, with any other spin that lay lowest in PBEsol but that neither of the two could hold, and the hybrid hasn't tested any other charge. The valence-band top is the perfect cell's highest level, moved by r²SCAN's step from its k-point to the true top, and the gap of 1.5 eV is HSE06's by our DFT code.", "Where Co has a partly filled d or f shell, its levels are less sure, since its structures and spins come from semilocal functionals, and a hybrid too can misplace such a shell.", "Only the nearest neighbours are listed, so longer bonds may be left out.", "The remaining notes are on the crystal's structure and ground state.", "The gap in r²SCAN+rVV10 is typically 20 to 30% too narrow, by our tests."], "caution": "Some of these results are doubtful; see the notes after them.", "structure": {"cell": {"a": 4.58, "b": 17.3, "c": 8.138}, "sites": [["Ba", "4a", 0, 0.0422, 0], ["Ba", "4a", 0, 0.2037, 0.3275], ["Mg", "4a", 0, 0.4072, 0.1411], ["As", "4a", 0, 0.168, 0.7135], ["As", "4a", 0, 0.4437, 0.8031]], "relaxed_in": "r²SCAN+rVV10", "starting_structure": "a calculated one from the Open Quantum Materials Database"}, "values": {"host_band_gap_eV": 1.46, "stable_charges": [0, -1], "transition_levels": [{"charges": "0/-1", "above_valence_band_eV": 1.01, "below_conduction_band_eV": 0.45}]}, "ground_state": {"method": "r²SCAN+rVV10", "program": "our DFT code", "energy_above_hull_meV_per_atom": 0, "magnetic_order": "none"}, "notes_on_the_results": {"notes": ["As the Fermi level rises through the gap, the defect's charge goes from 0 to −1. (0/−1) lies 1.01 eV above the valence-band top and 0.45 eV below the conduction-band bottom. No positive state was found to be stable in the gap (though the crossing (+1/0) lies only 0.32 eV inside the valence band).", "Counting from the valence-band top, the study from r²SCAN+rVV10's energies, in the same gap, has (+1/0) at 0.06 eV; (0/−1) at 0.93 eV.", "At a charge of 0, with three unpaired electrons and 96% of the atoms' spin on one Co, it has 4 As at 2.57 to 2.88 Å, where Mg had 4 As at 2.70 to 2.90 Å. At a charge of −1, with two unpaired electrons and 99% of the atoms' spin on one Co, it has 4 As at 2.58 to 3.00 Å, where Mg had 4 As at 2.70 to 2.90 Å.", "Another form of this crystal is 2 meV per atom lower, so this one may be unstable to a distortion that this supercell can't hold."]}, "run_times": {"this_property": ["Our DFT code, r²SCAN single point, 2 runs (10 atoms): 12 s (36 k-points) and 25 s (144 k-points) on 4 vCPUs (AMD EPYC).", "Our DFT code, r²SCAN single point with band energies, 2 runs (10 atoms, 36 k-points): 18 s (bands at 17 k-points) and 36 s (bands at 62 k-points) on 4 vCPUs (AMD EPYC).", "Our DFT code, HSE06 single point with band energies (10 atoms, 48 k-points, bands at 2 k-points): 2.8 min on 16 vCPUs (AMD EPYC).", "Our DFT code, r²SCAN single point with band energies (10 atoms, 80 k-points, bands at 4 k-points): 18 s on 4 vCPUs (AMD EPYC).", "Our DFT code, r²SCAN DFPT Γ-point phonons, permittivity and Born charges with their ground state (10 atoms, 80 k-points, further k-points of its own for the field's response): 79 s on 16 vCPUs (AMD EPYC).", "pydefect, finite-size charge corrections, 47 runs: 2 to 5 s each on 4 vCPUs, summing to 1.9 min.", "Its runs, timed or not, include those on the perfect crystal, and the semilocal search for the defect's structures."]}}